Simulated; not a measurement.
{"formula": "In7Sn4Bi", "space_group": "C2/m", "property": "Bader charges", "method": {"name": "r²SCAN, with Bader's analysis of the density", "program": "our DFT code", "known_error": "In our tests on over 100 crystals, our DFT code's and VASP's mean charges of an element differed by 0.01 e in the median, and by about 0.3 e at most, in perchlorates, where our DFT code's match a calculation with all the electrons."}, "notes": ["Sites are numbered by element in the order of the structure's list, and are given only where an element's atoms differ by 0.05 e or more.", "A Bader charge is not an oxidation state: in a salt it's usually smaller, and in an alloy it also counts how the atoms share the space.", "Our own script averages the atoms' charges, and gives any maximum of the density on a bond between two like atoms of a non-metal or metalloid to those atoms.", "Electrons between the atoms, as in an electride, count as an atom's unless the density has a maximum there.", "The values leave out spin–orbit coupling.", "The remaining notes are on the crystal's structure and ground state.", "r²SCAN puts grey tin, the reference for Sn, about 0.1 eV per atom too far below white tin, the metal (against the real difference in Mehl et al., arXiv:2010.07168). So a metal's formation energy can be about 0.1 eV too high for each Sn atom, as our fit to measured intermetallics also finds, with a wide scatter. That changes its energy above the hull only where elemental Sn is a competing phase."], "structure": {"cell": {"a": 12.858, "b": 6.064, "c": 9.718, "beta": 119.35}, "sites": [["In", "2a", 0, 0, 0], ["In", "4i", 0.2453, 0, 0.997], ["In", "4i", 0.246, 0, 0.6583], ["In", "4i", 0.4969, 0, 0.6612], ["Sn", "4i", 0.0036, 0, 0.67], ["Sn", "4i", 0.2479, 0, 0.3299], ["Bi", "2b", 0, 0.5, 0]], "relaxed_in": "r²SCAN", "starting_structure": "a calculated one from the Alexandria database"}, "values": {"mean_charges_e": {"In": 0.13, "Sn": -0.16, "Bi": -0.29}, "charges_of_unlike_sites_e": {"In1": 0.2, "In2": 0.07, "In3": 0.15, "In4": 0.14}, "mean_basin_volumes_Å3": {"In": 25.7, "Sn": 29.3, "Bi": 32.7}}, "ground_state": {"method": "r²SCAN", "program": "our DFT code", "energy_above_hull_meV_per_atom": 63, "magnetic_order": "none"}, "run_times": {"this_property": ["Our DFT code, r²SCAN single point with Bader charges (12 atoms, 288 k-points): 17 s on 16 vCPUs (AMD EPYC)."]}}